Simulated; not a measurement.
{"formula": "ScMgCu4Al2", "space_group": "P4/mmm", "property": "orbital make-up of the electronic states", "method": {"name": "r²SCAN, with Löwdin's projections of the states", "program": "our DFT code", "known_error": "In our tests on 61 crystals, our DFT code and VASP agreed within 0.05 eV on a centre and 1 point on a share nine times in ten, but another choice of orbitals often changes a share by 10 to 60% of itself, and typically moves a centre by 0.1 eV, or by 0.3 for an early metal's d and 0.7 for a metal's p."}, "notes": ["Our DFT code projects the states on free atoms' orbitals, made orthogonal by Löwdin's method, and our own script averages over energy, so counts and shares are approximate.", "A shell's centre is the mean energy of the middle 80% of its filled states, over all its element's atoms, and its marks are the means around their 10% and 90% points. Its count includes its share of the bonds, so a formally empty shell has one too.", "Energies are from the Fermi level, and states are counted down to −12 eV, or −17 for Sc 3d and Al 3p. A shell may have gaps between its marks, so its centre is a mean and needn't be a level. Weight in a distant band can pull a mark far out, and the centre too.", "Densities of states are of both spins, and are converged to about 5%, except beside narrow peaks and in dips. Those at the Fermi level are averaged over about 0.1 eV, so beside a steep edge they take in its tail.", "The rest of the states lies in shells that aren't named, such as most elements' outer s, or in no orbital, as between the atoms. Most metals' empty p shells aren't projected on, so their neighbours' counts and shares take in part of that weight.", "The d shell of Sc is wide enough to take in part of the neighbours' states, so its weight in the filled states and at the Fermi level can be too high."], "values": {"filled_shells": {"Sc 3d": {"electrons_per_atom": 2.1, "centre_eV": -2.34, "lower_mark_eV": -5.5, "upper_mark_eV": -0.3}, "Cu 3d": {"electrons_per_atom": 9.7, "centre_eV": -3.58, "lower_mark_eV": -4.4, "upper_mark_eV": -2.7}, "Al 3p": {"electrons_per_atom": 3.1, "centre_eV": -3.17, "lower_mark_eV": -6.3, "upper_mark_eV": -0.6}}, "states_at_the_fermi_level_per_eV_per_atom": 0.3, "mean_states_per_eV_per_atom_in_ranges_from_the_fermi_level": {"−1.5 to 0 eV": 0.38, "−0.3 to 0 eV": 0.34, "0 to 0.3 eV": 0.28, "0 to 1.5 eV": 0.29}, "shares_at_the_fermi_level_percent": {"Sc 3d": 32, "Al 3p": 30, "Cu 3d": 13, "the rest": 25}, "states_at_the_fermi_level_per_eV_per_atom_of_its_element": {"Sc 3d": 0.75, "Cu 3d": 0.079, "Al 3p": 0.35}}, "structure": {"cell": {"a": 4.315, "c": 6.142}, "sites": [["Sc", "1a", 0, 0, 0], ["Mg", "1d", 0.5, 0.5, 0.5], ["Cu", "4i", 0, 0.5, 0.2522], ["Al", "1b", 0, 0, 0.5], ["Al", "1c", 0.5, 0.5, 0]], "relaxed_in": "r²SCAN", "starting_structure": "a calculated one from the Open Quantum Materials Database"}, "ground_state": {"method": "r²SCAN", "program": "our DFT code", "energy_above_hull_meV_per_atom": 61, "magnetic_order": "none"}, "notes_on_the_results": {"notes": ["Within 1.5 eV of the Fermi level the density of states, per eV and atom and averaged over about 0.1 eV, is highest (0.45) at the lower end of that range. Within 1.5 eV of the Fermi level it is lowest (0.25) at +0.75 eV."]}, "run_times": {"this_property": ["Our DFT code, r²SCAN single point with density of states (8 atoms, 384 k-points, 2,475-point k-mesh for the density of states): 40 s on 4 vCPUs (AMD EPYC)."]}}